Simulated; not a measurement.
{"formula": "Y3Ir", "space_group": "Pnma", "property": "electric field gradients and quadrupole couplings", "method": {"name": "r²SCAN", "program": "dft", "known_error": "These runs use's own PAW data, which differ from the ground state's."}, "notes": ["The gradients are for atoms at rest. Vzz is the tensor's principal value of largest size. A coupling is the size of eQVzz/h, for the isotope's tabulated quadrupole moment Q (Stone, IAEA, INDC(NDS)-0833, 2021). A site's number counts its element's sites in the structure's order.", "Spin–orbit coupling is left out, which can move the gradients at and beside Ir. In our tests it moved some heavy elements' by next to nothing, and Bi's in Bi₂Se₃ by over half."], "caution": "Some of these results are doubtful; see the notes after them.", "structure": {"cell": {"a": 7.242, "b": 9.297, "c": 6.456}, "sites": [["Y", "4c", 0.0388, 0.25, 0.1312], ["Y", "8d", 0.173, 0.0644, 0.6775], ["Ir", "4c", 0.3848, 0.25, 0.9607]], "relaxed_in": "r²SCAN", "starting_structure": "a calculated one from the Materials Project"}, "values": {"sites": {"Y1": {"Vzz_1e21_V_per_m2": -7.15, "asymmetry": 0.65}, "Y2": {"Vzz_1e21_V_per_m2": -5.81, "asymmetry": 0.86}, "Ir": {"Vzz_1e21_V_per_m2": 22.4, "asymmetry": 0.42, "Vzz_axis": "at 15° to its shortest bond (to Y)", "isotope": "191Ir", "quadrupole_coupling_size_MHz": 443, "highest_NQR_line_MHz": 228}}}, "ground_state": {"method": "r²SCAN", "program": "dft", "energy_above_hull_meV_per_atom": 2, "magnetic_order": null}, "notes_on_the_results": {"notes": ["By Löwdin's projections in the DFT code, Ir's d orbitals hold 8.15 electrons, and dxy + dx²−y² − (dxz + dyz)/2 − dz² is 0.00, with z along the axis of Vzz. These counts move charge from anions to cations, so they compare only between sites with like neighbours, and to about 0.03 electron. A positive imbalance makes Vzz more positive, but uneven p orbitals, which aren't counted, often outweigh it.", "The gradient at Ir is less sure than the known error says.", "At Y1 and Y2, a coarser mesh of k-points may change the gradient by up to a quarter, or by 0.04 × 10²¹ V/m² where it is small.", "Where the asymmetry is near 1, Vzz's sign and axis say little.", "The remaining notes are on the crystal's structure and ground state.", "Spin–orbit coupling takes the ground state's density of states at the Fermi level from 0.98 to 0.78 per eV per atom. So large a change may come from a sharp peak, and is then unreliable."]}, "run_times": {"this_property": ["r²SCAN single point with electric field gradients (16 atoms, 420 k-points): 2.9 min on 4 vCPUs (Intel Xeon).", "r²SCAN single point with electric field gradients on a coarser k-mesh as a check (16 atoms, 200 k-points): 50 s on 4 vCPUs (Intel Xeon).", "r²SCAN single point (16 atoms, 200 k-points): 17 s on 16 vCPUs (AMD EPYC).", "Together these used 19 vCPU-minutes."]}}